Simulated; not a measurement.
{"series": "Mg on Bi's site in different crystals", "what_changes": "the host, in order of its band gap", "about": "These values are gathered from the members' own records, and the series may have further members that aren't given here. A pair of members is compared in the methods that have both. The methods disagree on it if two put it in opposite orders, each by more than any stated margin, and it's otherwise too close to tell if one is within that margin. Signs are counted likewise. A percentage is null where the mean size is within the margin. Agreement between methods doesn't show that they're right.", "quantities": [{"quantity": "the acceptor level, at which it turns negative, in eV above the valence-band top", "methods_and_checks": ["Each member is one guest atom in a supercell at one k-point, corrected for the cell's size, and usually by a larger cell in r²SCAN, which in narrow gaps has four. With VASP its structures were searched for in PBEsol and relaxed in r²SCAN, with rVV10 where that is named. The hybrids HSE06 and DD-RSH-CAM, in our DFT code, start mainly from those and from each other's, and r²SCAN's levels are set against HSE06's band edges, so the three aren't independent. Spin–orbit coupling is left out. Where an element has several sites, members may be on different ones. A value that isn't settled is left out, and the members' own records have further doubts. On 104 measured levels r²SCAN was 14% of the gap off on average, which passed our mark. It missed on 3d metals on a site and in Ge. On 105 measured levels HSE06 was 13% of the gap off on average, which passed our mark. It missed on 3d metals on a site, on interstitials and in Ge. On 98 measured levels DD-RSH-CAM was 16% of the gap off on average, which passed our mark. It missed on 3d metals on a site, on interstitials, in Ge, on single acceptors, on interstitial hydrogen and on 3d metals. The tests of the method as it's run here weren't blind: the calculation, and our rules for which values count, were refined after results on those cases had been seen, though nothing was fitted to them. In earlier blind tests against measurement, all three passed our mark on hydrogen and missed it on single donors, and r²SCAN passed it on 3d metals and missed it on single acceptors. A level in the gap is never negative, so the tally of signs says nothing here."], "members": [{"member": "BiSbTe3 (P2/m)", "note": "A hydrogen-like model gives it in each method.", "r²SCAN+rVV10": 0.0, "HSE06": 0.0, "DD-RSH-CAM": 0.0}, {"member": "Bi2Se3 (R-3m)", "note": "A hydrogen-like model gives it in each method.", "r²SCAN+rVV10": 0.0, "HSE06": 0.0, "DD-RSH-CAM": 0.0}, {"member": "Bi2Te3 (R-3m)", "note": "A hydrogen-like model gives it in each method.", "r²SCAN+rVV10": 0.0, "HSE06": 0.0, "DD-RSH-CAM": 0.0}, {"member": "SrBi2Ta2O9 (Cmc2_1)", "note": "It is (+1/−1) in r²SCAN and HSE06. It isn't settled in DD-RSH-CAM.", "r²SCAN": 1.01, "HSE06": 1.09}], "agreement": {"margin": 0.05, "all methods": {"on_each_member's_sign": {"agree": 1, "disagree": 0, "too_close_to_tell": 3}, "on_each_pair's_order": {"agree": 0, "disagree": 0, "too_close_to_tell": 3}}, "r²SCAN+rVV10 against HSE06": {"on_each_member's_sign": {"agree": 0, "disagree": 0, "too_close_to_tell": 3}, "on_each_pair's_order": {"agree": 0, "disagree": 0, "too_close_to_tell": 3}, "mean_difference": 0.0, "mean_absolute_difference_as_percent_of_the_mean_size": null, "mean_absolute_difference_in_changes_between_members_as_percent_of_their_mean_size": null}, "DD-RSH-CAM against HSE06": {"on_each_member's_sign": {"agree": 0, "disagree": 0, "too_close_to_tell": 3}, "on_each_pair's_order": {"agree": 0, "disagree": 0, "too_close_to_tell": 3}, "mean_difference": 0.0, "mean_absolute_difference_as_percent_of_the_mean_size": null, "mean_absolute_difference_in_changes_between_members_as_percent_of_their_mean_size": null}}}, {"quantity": "formation energy from the elements at 0 K, with the Fermi level in mid-gap, in eV", "methods_and_checks": ["The guest comes from its element at 0 K, and any atom that it replaces returns to its own, so no compound limits their chemical potentials. The Fermi level is in the middle of HSE06's gap, and each method has its own lowest charge there. The elements have r²SCAN's structures and magnetic orders in each method, but for weak moments and moves worth under 0.05 eV, and any change that r²SCAN found in a larger supercell is added in each. Unless it's noted otherwise, the r²SCAN and rev-vdW-DF2 values are VASP's, shifted by our DFT code's difference from it on single points in r²SCAN. The HSE06 value comes from the same code and supercells as its levels, with no dispersion forces. The rev-vdW-DF2 value comes from single points in VASP on r²SCAN's structures and spins, at each charge within 0.5 eV of the lowest in r²SCAN. HSE06's and rev-vdW-DF2's formation energies haven't been checked against measurements."], "members": [{"member": "BiSbTe3 (P2/m)", "r²SCAN+rVV10": -1.39, "HSE06": -1.45, "rev-vdW-DF2": -1.18}, {"member": "Bi2Se3 (R-3m)", "r²SCAN+rVV10": -1.55, "HSE06": -1.59, "rev-vdW-DF2": -1.34}, {"member": "Bi2Te3 (R-3m)", "r²SCAN+rVV10": -1.18, "HSE06": -1.24, "rev-vdW-DF2": -0.95}, {"member": "SrBi2Ta2O9 (Cmc2_1)", "r²SCAN": -1.85, "HSE06": -2.02, "rev-vdW-DF2": -1.63}], "agreement": {"margin": 0.1, "all methods": {"on_each_member's_sign": {"agree": 4, "disagree": 0}, "on_each_pair's_order": {"agree": 6, "disagree": 0}}, "rev-vdW-DF2 against HSE06": {"on_each_member's_sign": {"agree": 4, "disagree": 0}, "on_each_pair's_order": {"agree": 6, "disagree": 0}, "mean_difference": 0.3, "mean_absolute_difference_as_percent_of_the_mean_size": 19.0, "mean_absolute_difference_in_changes_between_members_as_percent_of_their_mean_size": 17.7}, "r²SCAN+rVV10 against HSE06": {"on_each_member's_sign": {"agree": 3, "disagree": 0}, "on_each_pair's_order": {"agree": 3, "disagree": 0}, "mean_difference": 0.0533, "mean_absolute_difference_as_percent_of_the_mean_size": 3.7, "mean_absolute_difference_in_changes_between_members_as_percent_of_their_mean_size": 5.7}}}]}